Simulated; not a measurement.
{"title": "SiHCl₃(g) → SiHCl₂* + Cl*, at two neighbouring atoms of a step's edge (bare C and bare C) on otherwise H-covered 4H-SiC(0001) with bilayer steps", "sort": "dissociative adsorption", "process": "epitaxy on 4H-SiC from the vapour, or its doping, pretreatment or contamination", "equation": "SiHCl₃(g) → SiHCl₂* + Cl*", "surface": "H-covered 4H-SiC(0001) with bilayer steps: the face that ends in Si, with a strip of the top bilayer, four zigzag chains wide, that runs along ⟨11-20⟩ and repeats every eight. The slab is two atomic layers thinner between the strips. The site is at the edge that ends in atoms with one dangling bond each. At the other edge, a top atom of Si is bonded to the lower terrace, and one of C bears two H. The terraces are far narrower than an off-axis wafer's, and only one of the polytype's two sorts of bilayer is on top. Each dangling bond bears H, except at the reacting site. The site is two neighbouring atoms of a step's edge (C and C), which are bare. What it costs to uncover a site isn't counted. In the equation, * marks a group on the surface.", "molecules": ["trichlorosilane"], "series": [{"series": "dissociative adsorption, as the face changes (reaction: SiHCl₃(g) → SiHCl₂* + Cl*; crystal: 4H-SiC; cover of the other sites: H)", "what_changes": "the face", "here": "(0001) with bilayer steps, at two neighbouring atoms of a step's edge (bare C and bare C)"}, {"series": "dissociative adsorption, as the reaction changes (crystal: 4H-SiC; face: (0001) with bilayer steps; cover of the other sites: H; at two neighbouring atoms of a step's edge (bare C and bare C))", "what_changes": "the reaction", "here": "SiHCl₃(g) → SiHCl₂* + Cl*"}, {"series": "dissociative adsorption, as the site changes (reaction: SiHCl₃(g) → SiHCl₂* + Cl*; crystal: 4H-SiC; face: (0001) with bilayer steps; cover of the other sites: H)", "what_changes": "the site", "here": "at two neighbouring atoms of a step's edge (bare C and bare C)"}], "method": {"slab": "The slab has 6 atomic layers, and was built at the bulk's r²SCAN+rVV10 lattice constants. Its lowest two layers are held, as is the underside's ending of H. The top's reconstruction and cover were chosen, and weren't tested against others. For this record DFT relaxed all but the 96 held atoms of the slab's 222 (Si₈₀C₈₀H₆₂), in a periodic cell of 12.30 by 21.30 Å at 90° (2.62 nm²) that is 22.5 Å high.", "dft": "Plane-wave PAW DFT in our DFT code, with a cutoff of 510 eV (around which the plane waves fade out), the single k-point (0.25, 0.25), Gaussian smearing of 0.02 eV and a dipole correction. Each gas is one molecule in a box, at the same cutoff. Structures were converged on r²SCAN+rVV10's own forces, to 0.03 eV/Å unless a doubt says otherwise, by our optimiser, in which a learned potential only chooses the next point. Each energy is then a single point with a search for lower electronic states, magnetic ones included. The values in HSE06-D3(BJ), rev-vdW-DF2, RPBE and ωB97M-V are such single points on r²SCAN+rVV10's structures, and not those methods' own minima or saddles. RPBE has no dispersion term, so can put a state that dispersion binds, as it does a large adsorbed molecule, far too high.", "search": "Paths were searched with the potential PET-MAD (PET-MAD-S 1.6, learned from r²SCAN without spin), with D3(BJ) added. From 2 choices of reacting atoms it relaxed 240 poses with the bonds half made, tried to climb from 1 of them to saddles, and drove the bonds from 78 other starts, and found 0 paths. A path, or another reaction altogether, may exist.", "zero_point_terms": "They are harmonic, from the vibrations of 15 atoms at and around the reacting bonds, with all the others held. Each is for r²SCAN+rVV10's own states, and needn't suit a method whose value is between others."}, "known_errors": ["This sort of step missed our check against measurements. Against 3 measured activation energies of hydrides' and HCl's sticking on Si(001) and Ge(001), with zero-point terms added and the lowest of our mechanisms for each, r²SCAN+rVV10 was off by 0.33 eV on average (98% of their mean size), and too low in each. On the same structures the error was 0.26 eV (77%) in HSE06-D3(BJ), 0.21 eV (62%) in rev-vdW-DF2, 0.19 eV (57%) in RPBE. An apparent activation energy of sticking is only a rough measure of the saddle's energy from the gas.", "In 94 random steps of this kind, a second search with two to four times the tries found a path more than 0.1 eV lower, or one with no barrier, in 6, where barriers averaged 1.0 eV. Six slower ones hadn't ended, and neither search can find a mechanism that wasn't among its routes.", "On our structures, mostly of non-metals, VASP's single points repeated 133 of r²SCAN+rVV10's barriers to 0.008 eV on average (1% of their mean size), and 159 reaction energies to 0.012 eV (1%). A finer k-mesh moved such values by under 0.01 eV on average (under 1%), and by 0.17 eV at most.", "Energies are electronic ones, extrapolated to no smearing, with no zero-point, thermal or entropy terms and no spin–orbit coupling. They hold for this slab and coverage, and the slab's size wasn't varied for this case."], "reacting_bonds": {"where_the_product's_search_began": "SiHCl₂ goes to a surface C atom and Cl to the other", "bonds_to_form": ["Si223–C31", "Cl224–C30"], "bonds_to_break": ["Si223–Cl224"]}, "outcome": "No path for this step was found, so the barrier is unknown. One search ended thus: “The search with the potential found no path.” The product is the lowest that a separate search with the potential found, relaxed by DFT.", "values": [{"quantity": "barrier", "definition": "No path was found.", "eV": null}, {"quantity": "reaction energy", "definition": "The energy of the surface after the step less that of the reactants apart. It's negative where the step releases energy.", "eV": {"r²SCAN+rVV10": -1.36, "HSE06-D3(BJ)": -1.94, "rev-vdW-DF2": -1.63, "RPBE": -0.2, "ωB97M-V": -1.99}, "agreement": "The slab's 4 methods with dispersion agree on the sign, and span 0.63 eV, or 46% of r²SCAN+rVV10's value. RPBE, without dispersion, has the same sign as r²SCAN+rVV10.", "zero_point_term_to_add_eV": {"r²SCAN+rVV10": 0.07}}], "states": {"about": "All of these are r²SCAN+rVV10's, unless a key names another method. An atom's number is its place in the cell, and a bonded neighbour is any atom within about 1.3 times the sum of the covalent radii, which at a saddle can be a mere contact. Energies count from the surface before the step, with any arriving gas far away. Stiff vibrations are the harmonic ones above 1300 cm⁻¹, of the atoms around the reacting bonds alone. Bader's charges are left out where their basins were doubtful, and on a slab with covalent bonds between like atoms, where their signs can mislead. Löwdin's are on another scale, and are too positive by the electrons that their orbitals miss, as their mean shows. Atoms' moments are Hirshfeld's. A slab's gap and edges are those of the whole thin slab at its k-points, surface states and underside included, so they aren't the material's own. Those points omit Γ, so they can overstate even the slab's gap, and serve only to compare states. Where a molecule has no bound empty level, its LUMO is a state of its box. The dipole is the whole cell's, and is positive where its positive end is on top.", "in_order": [{"state": "the surface before the step", "is": "a minimum", "stiff_vibrations_per_cm": [2179, 2180, 2191], "bonded_neighbours_Å": {"C30": "Si15 1.84, Si14 1.85, Si46 1.85", "C31": "Si15 1.84, Si16 1.85, Si47 1.85"}, "loewdin_charges_e": {"C30": -0.78, "C31": -0.78, "mean of all atoms": 0.04}, "moments_muB": {"cell": 2.0, "C31": 0.61, "C30": 0.61, "Si15": 0.11}, "gap_eV": {"r²SCAN+rVV10": 1.62, "HSE06-D3(BJ)": 2.3}, "band_edges_from_the_vacuum_eV": {"r²SCAN+rVV10": {"highest_filled": -5.94, "lowest_empty": -4.33}, "HSE06-D3(BJ)": {"highest_filled": -6.32, "lowest_empty": -4.02}}, "dipole_e_Å": -2.42}, {"state": "the arriving gas", "is": "a molecule of SiHCl₃", "lengths_Å": {"Si223–Cl224": 2.03}, "stiff_vibrations_per_cm": [2303], "bonded_neighbours_Å": {"Si223": "H227 1.47, Cl226 2.03, Cl224 2.03, Cl225 2.03", "Cl224": "Si223 2.03"}, "loewdin_charges_e": {"Si223": 1.09, "Cl224": -0.22, "mean of all atoms": 0.07}, "homo_lumo_gap_eV": {"r²SCAN+rVV10": 7.45, "HSE06-D3(BJ)": 8.21}}, {"state": "the surface after the step", "is": "a minimum", "energy_eV": -1.36, "lengths_Å": {"Si223–C31": 1.93, "Cl224–C30": 1.83, "Si223–Cl224": 3.43}, "stiff_vibrations_per_cm": [2200, 2205, 2263, 2275], "bonded_neighbours_Å": {"C30": "Cl224 1.83, Si15 1.88, Si14 1.88, Si46 1.91", "C31": "Si15 1.91, Si16 1.93, Si223 1.93, Si47 1.98", "Si223": "H227 1.47, C31 1.93, Cl225 2.06, Cl226 2.06", "Cl224": "C30 1.83"}, "loewdin_charges_e": {"C30": -0.72, "C31": -0.97, "Si223": 0.99, "Cl224": -0.02, "mean of all atoms": 0.04}, "gap_eV": {"r²SCAN+rVV10": 3.33, "HSE06-D3(BJ)": 3.95}, "band_edges_from_the_vacuum_eV": {"r²SCAN+rVV10": {"highest_filled": -6.16, "lowest_empty": -2.84}, "HSE06-D3(BJ)": {"highest_filled": -6.55, "lowest_empty": -2.6}}, "dipole_e_Å": -2.69}]}, "structures": {"about": "Positions in Å of the reacting groups and the atoms that hold them, with the vacuum along +z. The slab is periodic in its plane, so two bonded atoms may be printed a cell apart. The minima and saddles are r²SCAN+rVV10's.", "the surface before the step": "Si14 3.06 8.78 12.76; Si15 6.15 8.79 12.77; Si16 9.24 8.78 12.76; C30 4.61 9.50 12.06; C31 7.69 9.50 12.06; Si46 4.61 9.75 10.23; Si47 7.69 9.75 10.23", "the surface after the step": "Si14 3.05 8.70 12.76; Si15 6.15 8.70 12.79; Si16 9.27 8.72 12.76; C30 4.61 9.56 12.15; C31 7.69 9.72 12.31; Si46 4.61 9.76 10.25; Si47 7.69 9.79 10.33; Si223 7.99 11.07 13.65; Cl224 4.59 11.09 13.16; Cl225 7.34 13.02 13.69; Cl226 7.42 10.41 15.52; H227 9.44 11.24 13.79"}, "run_times": ["relaxations with the learned potential PET-MAD and D3(BJ) (222 atoms): 36 s on 8 vCPUs (Intel Xeon).", "r²SCAN+rVV10 relaxation in our DFT code, with the learned potential PET-MAD choosing the steps, 6 runs (222 to 227 atoms): 77 to 353 s each on 16 vCPUs (AMD EPYC).", "r²SCAN+rVV10 single point in our DFT code, with a search for lower electronic states, 6 runs (222 to 227 atoms): 279 to 488 s each on 16 vCPUs (AMD EPYC).", "search for the step's paths with the learned potential PET-MAD and D3(BJ), 2 runs (227 atoms): 8,904 to 16,792 s each on 16 vCPUs (AMD EPYC, Intel Xeon).", "search for the lowest product with the learned potential PET-MAD and D3(BJ) (227 atoms): 525 s on 16 vCPUs (AMD EPYC).", "r²SCAN+rVV10 relaxation of a molecule in our DFT code, with the learned potential PET-MAD choosing the steps (5 atoms): 15 s on 8 vCPUs (AMD EPYC).", "r²SCAN+rVV10 single point of a molecule in our DFT code, with a search for lower electronic states (5 atoms): 18 s on 8 vCPUs (AMD EPYC).", "rev-vdW-DF2 single point of a molecule in our DFT code, with a search for lower electronic states (5 atoms): 12 s on 8 vCPUs (AMD EPYC).", "RPBE single point of a molecule in our DFT code, with a search for lower electronic states (5 atoms): 7 s on 8 vCPUs (AMD EPYC).", "HSE06-D3(BJ) single point of a molecule in our DFT code, with a search for lower electronic states (5 atoms): 16 s on 8 vCPUs (AMD EPYC).", "ωB97M-V single point of a molecule in our DFT code, with a search for lower electronic states (5 atoms): 86 s on 8 vCPUs (AMD EPYC).", "rev-vdW-DF2 single point in our DFT code, with a search for lower electronic states, 2 runs (222 to 227 atoms): 122 to 195 s each on 16 vCPUs (AMD EPYC).", "RPBE single point in our DFT code, with a search for lower electronic states, 2 runs (222 to 227 atoms): 98 to 178 s each on 16 vCPUs (AMD EPYC).", "HSE06-D3(BJ) single point in our DFT code, with a search for lower electronic states, 2 runs (222 to 227 atoms): 25 to 53 s each on one H200.", "ωB97M-V single point in our DFT code, with a search for lower electronic states, 2 runs (222 to 227 atoms): 82 to 100 s each on one H200.", "r²SCAN+rVV10 force constants by finite differences in our DFT code, 2 runs (222 to 227 atoms): 1,571 to 1,805 s each on 16 vCPUs (AMD EPYC).", "r²SCAN+rVV10 force constants by finite differences in our DFT code (5 atoms): 65 s on 8 vCPUs (AMD EPYC)."]}